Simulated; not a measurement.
{"formula": "Cd4SeS3", "space_group": "Pmn2_1", "property": "point defect", "of": {"defect": "Se on S's site", "site": ["S", "4b", 0.2491, 0.3342, 0.1104]}, "method": {"name": "r²SCAN+rVV10 supercell at one k-point, searched from several starting structures in PBEsol, corrected for its size, and set against HSE06's band edges", "program": "VASP 6.6.1, with our DFT code for the band edges and the permittivity, and pydefect 0.10.1 for the correction"}, "notes": ["Charges from +2 to −2 were calculated, in a supercell of 48 atoms whose images lie 9.9 Å apart. There, at one mean-value k-point, away from Γ, VASP relaxed 16 defect structures with PBEsol, and then, with r²SCAN+rVV10, the best at each charge that the defect held. A relaxation stops, often at its first step in the second functional, once it is predicted to gain under 4 meV more in the first or 8 meV in the second, and that gain is counted. One that runs out of steps may have up to 50 meV left. The size correction (after Kumagai and Oba) uses a static permittivity of 8.8 to 9.4 by axis. Of two sites it is on the one that is lowest at a charge of 0, by 0.01 eV in PBEsol. Its other charges were started only there, and on another site its levels may differ.", "An electron that might trap itself beside it wasn't sought. Only the nearest neighbours are listed, so longer bonds may be left out.", "The remaining notes are on the crystal's structure and ground state.", "The gap in r²SCAN+rVV10 is typically 20 to 30% too narrow, by our tests."], "structure": {"cell": {"a": 8.371, "b": 7.25, "c": 6.812}, "sites": [["Cd", "2a", 0, 0.163, 0], ["Cd", "2a", 0, 0.8217, 0.4838], ["Cd", "4b", 0.2439, 0.6624, 0.9828], ["Se", "2a", 0, 0.1649, 0.6116], ["S", "2a", 0, 0.8295, 0.1113], ["S", "4b", 0.2491, 0.3342, 0.1104]], "relaxed_in": "r²SCAN+rVV10", "starting_structure": "a calculated one from the Alexandria database"}, "values": {"host_band_gap_eV": 2.04, "stable_charges": [0], "transition_levels": [], "formation_energy_with_fermi_level_at_valence_band_top_eV": {"+2": 0.85, "0": 0.06}, "formation_energy_with_fermi_level_in_mid_gap_eV": 0.06, "growth_for_these_energies": {"favours_the_defect": "most", "chemical_potentials_from_elements_at_0_K_eV": {"Se": -1.45, "S": -1.57}, "in_equilibrium_with": ["solid CdS from the Materials Project", "solid CdSe from the Materials Project"]}}, "ground_state": {"method": "r²SCAN+rVV10", "program": "our DFT code", "energy_above_hull_meV_per_atom": 2, "magnetic_order": "none"}, "notes_on_the_results": {"notes": ["Aligned by the mean electrostatic potential, HSE06's valence-band top lies 0.34 eV below r²SCAN+rVV10's, and its conduction-band bottom 0.26 eV above r²SCAN+rVV10's, whose gap is 1.45 eV with the supercell's settings. Unless it is said below, a deep level stays put while those edges move, so its depth changes by that edge's shift.", "The defect is neutral at every Fermi level, with no level in the gap. No positive state was found to be stable in the gap (though the crossing (+2/0) lies only 0.40 eV inside the valence band).", "At a charge of 0, it has 4 Cd at 2.62 Å, where S had 4 Cd at 2.54 Å.", "At a charge of +2 it or the atoms near it can rearrange, but the best such structure that was found misses being stable by 0.79 eV where it comes nearest: it has 1 S at 2.30 Å and 3 Cd at 2.71 to 2.77 Å, where S had 4 Cd at 2.54 Å (of which 1 Cd is now 3.90 Å away), and lies 0.9 Å off the site, and one S atom has moved 1.1 Å towards the defect's site.", "These energies put the crystal 2 meV per atom above its competing phases of other formulas, which is within the functional's error, so it is taken as level with them, which narrows the chemical potentials' range or fixes them."], "on_the_method": {"known_error": "This sort of defect wasn't checked systematically, but donors' levels deeper than 0.1 eV were 0.4 eV from measured ones on average, and anion vacancies' 0.6 eV; formation energies were 0.5 eV off for Schottky and Frenkel pairs, nearly all in halides, and a like calculation of neutral oxygen vacancies was 0.8 eV off."}}, "run_times": {"this_property": ["Our DFT code, r²SCAN single point, 2 runs (16 atoms): 15 s (24 k-points) and 40 s (96 k-points) on 4 vCPUs (AMD EPYC).", "Our DFT code, r²SCAN single point with band energies (16 atoms, 24 k-points, bands at 72 k-points): 18 s on 16 vCPUs (AMD EPYC).", "Our DFT code, r²SCAN single point with band energies (16 atoms, 24 k-points, bands at 5 k-points): 21 s on 4 vCPUs (AMD EPYC).", "Our DFT code, HSE06 single point (16 atoms, 36 k-points): 2.8 min on 16 vCPUs (AMD EPYC).", "Our DFT code, r²SCAN single point with band energies (16 atoms, 54 k-points, bands at 4 k-points): 33 s on 4 vCPUs (Intel Xeon Platinum 8259CL).", "Our DFT code, r²SCAN DFPT Γ-point phonons, permittivity and Born charges with their ground state (16 atoms, 36 k-points, 100-point k-mesh for the density and further k-points of its own for the field's response): 7.2 min on 4 vCPUs (Intel Xeon 6975P-C).", "pydefect, finite-size charge corrections, 13 runs: 2 to 3 s each on 4 vCPUs, summing to 29 s.", "Its runs, timed or not, include those on the perfect crystal, and any on an element, but not those behind its hull of competing phases."]}}